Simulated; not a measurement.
{"material": "amorphous SiO₂/largely crystalline HfO₂ with an oxide layer of 50% Ca and 50% La", "family": "dipole layers between amorphous silica and largely crystalline hafnia", "design": {"dopant": "Ca", "codopant": "La", "share": 50}, "added_cations_1e14_per_cm2": {"Ca": 3.63, "La": 3.63}, "method": "Learned potentials made this structure. NEP89 quenched the two films, and PET-MAD relaxed them, and then, with every mass set to 25 u, melted the middle of the stack at 5000 K, held it at 3200 K for 4.5 ps, cooled it to 1400 K in 9 ps and then to 100 K, and relaxed it. r²SCAN at 500 eV (PAW, Γ point, dipole correction) then relaxed it for up to 12 steps, towards 0.12 eV/Å. Atoms tagged 0 stayed where the potentials put them, and those tagged 2 moved as one body. The undoped stacks' and crystalline oxides' values were calculated beforehand in the DFT code, with the same PAW files. A threshold shift is the vacuum step of a blank, which is the same stack with a layer of HfO₂, less this stack's.", "check_against_measurements": "This method missed its check: for six elements, differences between mean shifts were 0.32 V off, where 0.25 was allowed and predicting no change gives 0.44. That supports a large change's direction, and not its size. The other quantities are unchecked. No measured shift was compared for Ca.", "limits": "There is no silicon channel, gate metal or fixed charge, and the layer was put at the interface by hand. The potentials have no explicit long-range electrostatics. PET-MAD's energies favour large dipoles more than r²SCAN's do, so it probably exaggerates differences between layers. The slab's free faces can set its gap. The melt's height is fixed by an assumed volume for each oxide, which the added thickness mostly repeats.", "note": "This is one small glass. Its step scatters from glass to glass by 0.6 to 1.2 V, depending on the layer, so only the mean of many is a prediction. A state's shares are as the DFT code divides it among the atoms, and another division would give other shares.", "zero_of_the_shifts": "The blank only adds HfO₂ to HfO₂, which should shift nothing, yet its vacuum step lies 0.26 ± 0.05 V from that of the stack with no layer, for an unknown cause. So the zero of these shifts is unsure by about that much, and those from the blank were mostly more negative than the measured ones.", "threshold_shift_of_all_cells_V": {"mean": -0.722, "standard_error": 0.076, "cells": 127, "mean_from_the_stack_with_no_layer": -0.454}, "r2SCAN": {"vacuum_step_hafnia_less_silica_eV": 0.869, "slab_gap_eV": 3.366, "highest_filled_state_shares": {"Si": 0.0, "O": 0.95, "Hf": 0.04, "Ca": 0.0, "La": 0.0}, "lowest_empty_state_shares": {"Si": 0.31, "O": 0.67, "Hf": 0.0, "Ca": 0.01, "La": 0.01}, "threshold_shift_V": -2.397, "largest_force_left_eV_per_angstrom": 0.205, "dopants": {"Ca": {"effective_coordination_number": 5.1, "oxygen_bond_angstrom": 2.327, "share_of_its_oxygens_on_Si": 0.26, "share_of_its_oxygens_on_Hf": 0.79}, "La": {"effective_coordination_number": 5.07, "oxygen_bond_angstrom": 2.394, "share_of_its_oxygens_on_Si": 0.47, "share_of_its_oxygens_on_Hf": 0.53}}, "Si_O_Si_bridges": 43, "oxygens_on_one_Si": 10, "O_O_bonds": 0}, "structure_from_the_learned_potentials": {"cell_angstrom": [10.5, 10.5, 29.0], "elements": "Si O O O O O O O O O Si O Si O O Si Si Si O O O O Si O O O O O Si O O Si O O O Si Si O O O O O O O O Si O Si O O Si Si Si O Si Si Si Si O O Si O O Si O O O Si O O Si O O O Hf Hf Hf O O Hf Hf O O O O Hf O O O Hf O O Hf O O O Hf O O Hf Hf Hf O Hf O O O O Hf O Hf O O O Hf Hf O O O O Hf O Hf O Hf O O O O Hf O O O O O O O Hf O O O O Hf Hf Ca O O O O O La O La Ca O La O O Ca Ca O La", "tags": "101111111000101100001001001001001111110001001000101111111000110011000111211211111111222211121212121221211221222221112122212122121222112111211222111111111111111111", "positions_angstrom": [[6.757, 4.357, 11.907], [1.604, 3.578, 8.719], [8.91, 1.552, 9.888], [1.101, 2.436, 10.901], [7.493, 5.795, 12.259], [7.931, 9.638, 9.821], [6.039, 3.729, 13.181], [5.851, 4.728, 10.546], [5.313, 10.152, 10.794], [5.848, 6.997, 9.082], [1.526, 3.075, 7.186], [8.261, 9.441, 5.455], [4.237, 6.097, 14.593], [1.726, 1.472, 7.121], [8.957, 4.289, 17.993], [0.743, 7.431, 11.822], [8.939, 3.014, 6.101], [4.393, 4.19, 7.128], [9.164, 0.213, 7.578], [5.529, 4.785, 6.07], [1.883, 0.743, 12.727], [5.599, 0.946, 6.284], [9.341, 0.075, 5.96], [7.39, 0.633, 11.896], [7.541, 5.536, 7.639], [2.897, 3.779, 6.523], [2.355, 2.113, 15.636], [0.413, 10.182, 5.699], [8.28, 0.438, 8.899], [1.512, 5.964, 11.897], [4.138, 5.215, 8.361], [7.196, 8.347, 6.087], [3.098, 3.993, 11.007], [7.157, 8.378, 11.847], [0.552, 10.464, 10.405], [8.484, 1.769, 11.452], [1.423, 9.333, 9.618], [3.972, 5.464, 13.002], [1.435, 9.415, 7.939], [3.192, 10.084, 6.05], [8.231, 4.339, 5.398], [3.749, 7.635, 14.533], [5.116, 2.912, 7.824], [6.744, 0.899, 8.613], [8.297, 6.789, 9.909], [7.1, 5.345, 6.08], [7.702, 2.66, 7.125], [7.386, 6.855, 8.583], [2.927, 9.57, 10.235], [7.171, 6.848, 5.4], [2.361, 2.9, 10.037], [4.94, 5.786, 9.664], [0.763, 1.046, 11.64], [7.954, 3.282, 11.539], [4.098, 0.088, 9.759], [8.142, 7.072, 11.502], [6.911, 9.811, 11.085], [1.708, 10.411, 6.682], [7.702, 8.119, 7.617], [9.097, 1.572, 5.309], [2.452, 0.774, 16.52], [1.277, 0.625, 17.736], [4.488, 10.1, 8.279], [6.295, 1.896, 7.422], [0.931, 7.927, 10.25], [9.803, 1.371, 12.361], [5.653, 8.899, 6.105], [4.717, 10.113, 6.67], [10.487, 3.394, 6.612], [3.444, 1.622, 9.821], [3.048, 5.503, 11.674], [3.81, 6.465, 10.611], [4.518, 5.96, 23.69], [0.983, 5.982, 19.996], [4.912, 5.916, 18.398], [5.957, 9.463, 22.164], [10.11, 2.55, 18.247], [4.825, 0.744, 14.153], [3.766, 0.811, 17.521], [7.597, 0.691, 19.521], [2.432, 7.693, 19.532], [9.136, 0.715, 18.029], [6.156, 2.494, 19.974], [6.175, 5.942, 20.048], [2.076, 5.962, 23.639], [0.706, 2.462, 22.158], [9.768, 9.462, 23.69], [4.842, 0.713, 21.872], [3.495, 2.352, 19.657], [4.996, 2.56, 18.225], [6.272, 9.45, 19.979], [10.091, 7.712, 21.876], [6.161, 0.809, 15.687], [4.843, 7.711, 21.877], [3.517, 5.934, 19.903], [10.092, 4.213, 21.874], [10.14, 9.433, 18.228], [2.076, 2.462, 23.632], [6.413, 7.369, 17.92], [8.622, 4.21, 23.267], [5.959, 2.462, 22.169], [7.607, 4.238, 19.573], [9.768, 5.961, 23.69], [7.574, 7.708, 19.596], [3.672, 7.429, 17.851], [4.842, 4.211, 21.876], [2.118, 0.71, 21.677], [10.428, 6.06, 16.229], [0.707, 5.963, 22.164], [2.076, 9.466, 23.637], [3.37, 4.21, 23.264], [7.327, 2.465, 23.646], [7.37, 4.207, 21.683], [5.276, 2.664, 16.067], [2.39, 4.169, 19.584], [10.201, 5.954, 18.325], [7.37, 0.717, 21.683], [0.959, 2.387, 19.953], [7.369, 7.712, 21.682], [4.517, 9.461, 23.688], [3.37, 0.71, 23.262], [10.163, 2.616, 16.27], [5.956, 5.961, 22.166], [3.77, 4.239, 18.029], [3.371, 7.71, 23.266], [7.327, 9.465, 23.637], [6.37, 0.939, 17.861], [2.12, 4.213, 21.678], [8.732, 9.44, 19.727], [8.621, 7.711, 23.266], [9.77, 2.46, 23.687], [10.091, 0.711, 21.872], [8.956, 7.677, 17.997], [1.018, 4.236, 18.115], [4.517, 2.459, 23.691], [3.446, 9.464, 19.637], [0.913, 9.566, 19.962], [2.375, 0.633, 19.589], [7.327, 5.963, 23.639], [8.663, 2.479, 19.76], [8.728, 5.977, 19.838], [2.119, 7.711, 21.682], [0.707, 9.462, 22.162], [8.622, 0.711, 23.267], [5.034, 9.3, 18.013], [7.72, 1.66, 15.045], [1.35, 8.33, 12.994], [6.309, 4.261, 17.975], [5.737, 5.883, 15.195], [9.957, 9.206, 16.125], [1.46, 7.723, 15.691], [1.025, 7.773, 18.055], [7.75, 7.676, 15.976], [1.202, 4.131, 15.903], [6.424, 9.349, 15.952], [3.427, 9.593, 13.32], [2.417, 9.957, 15.583], [3.096, 5.17, 15.294], [9.77, 0.828, 15.154], [7.13, 3.867, 15.672], [9.631, 7.273, 12.098], [4.002, 2.927, 14.096]]}, "structure_after_r2SCAN": {"cell_angstrom": [10.5, 10.5, 29.0], "elements": "Si O O O O O O O O O Si O Si O O Si Si Si O O O O Si O O O O O Si O O Si O O O Si Si O O O O O O O O Si O Si O O Si Si Si O Si Si Si Si O O Si O O Si O O O Si O O Si O O O Hf Hf Hf O O Hf Hf O O O O Hf O O O Hf O O Hf O O O Hf O O Hf Hf Hf O Hf O O O O Hf O Hf O O O Hf Hf O O O O Hf O Hf O Hf O O O O Hf O O O O O O O Hf O O O O Hf Hf Ca O O O O O La O La Ca O La O O Ca Ca O La", "tags": "101111111000101100001001001001001111110001001000101111111000110011000111211211111111222211121212121221211221222221112122212122121222112111211222111111111111111111", "positions_angstrom": [[6.662, 4.345, 11.919], [1.604, 3.578, 8.719], [8.867, 1.6, 9.852], [0.967, 2.42, 10.805], [7.335, 5.822, 12.275], [7.927, 9.628, 9.798], [5.913, 3.747, 13.163], [5.818, 4.698, 10.508], [5.255, 10.05, 10.743], [5.848, 6.997, 9.082], [1.526, 3.075, 7.186], [8.261, 9.441, 5.455], [3.54, 5.988, 14.51], [1.726, 1.472, 7.121], [8.296, 4.124, 17.506], [0.61, 7.359, 11.615], [8.939, 3.014, 6.101], [4.393, 4.19, 7.128], [9.164, 0.213, 7.578], [5.529, 4.785, 6.07], [1.86, 0.765, 12.55], [5.599, 0.946, 6.284], [9.341, 0.075, 5.96], [7.278, 0.674, 11.778], [7.541, 5.536, 7.639], [2.897, 3.779, 6.523], [1.74, 2.016, 15.212], [0.413, 10.182, 5.699], [8.28, 0.438, 8.899], [1.385, 5.904, 11.67], [4.138, 5.215, 8.361], [7.196, 8.347, 6.087], [3.043, 3.917, 10.957], [7.131, 8.38, 11.81], [0.459, 10.431, 10.326], [8.402, 1.795, 11.412], [1.344, 9.296, 9.583], [3.727, 5.331, 12.959], [1.435, 9.415, 7.939], [3.192, 10.084, 6.05], [8.231, 4.339, 5.398], [3.295, 7.549, 14.325], [5.116, 2.912, 7.824], [6.744, 0.899, 8.613], [8.274, 6.745, 9.904], [7.1, 5.345, 6.08], [7.702, 2.66, 7.125], [7.386, 6.855, 8.583], [2.855, 9.491, 10.203], [7.171, 6.848, 5.4], [2.29, 2.83, 10.018], [4.933, 5.784, 9.664], [0.672, 1.021, 11.557], [7.914, 3.317, 11.552], [4.03, 0.025, 9.756], [8.054, 7.035, 11.488], [6.864, 9.8, 11.035], [1.708, 10.411, 6.682], [7.702, 8.119, 7.617], [9.097, 1.572, 5.309], [1.845, 0.658, 16.074], [0.59, 0.494, 17.179], [4.488, 10.1, 8.279], [6.295, 1.896, 7.422], [0.769, 7.863, 10.049], [9.715, 1.323, 12.3], [5.653, 8.899, 6.105], [4.717, 10.113, 6.67], [10.487, 3.394, 6.612], [3.361, 1.55, 9.807], [2.926, 5.437, 11.573], [3.775, 6.43, 10.602], [3.838, 5.763, 23.162], [0.351, 5.778, 19.473], [4.324, 5.708, 17.705], [5.277, 9.266, 21.635], [9.459, 2.367, 17.79], [4.525, 0.733, 13.656], [3.088, 0.693, 17.139], [6.95, 0.481, 19.033], [1.82, 7.46, 19.012], [8.493, 0.526, 17.517], [5.522, 2.244, 19.482], [5.528, 5.765, 19.471], [1.396, 5.765, 23.111], [0.026, 2.265, 21.63], [9.089, 9.264, 23.162], [4.162, 0.516, 21.344], [2.852, 2.198, 19.223], [4.374, 2.354, 17.778], [5.601, 9.25, 19.461], [9.411, 7.515, 21.347], [5.763, 0.569, 15.244], [4.163, 7.514, 21.349], [2.894, 5.721, 19.294], [9.412, 4.016, 21.346], [9.489, 9.247, 17.787], [1.396, 2.265, 23.103], [5.792, 7.258, 17.376], [7.943, 4.013, 22.739], [5.28, 2.264, 21.64], [6.962, 4.08, 19.099], [9.089, 5.764, 23.162], [6.887, 7.528, 19.091], [2.999, 7.23, 17.278], [4.162, 4.013, 21.348], [1.438, 0.512, 21.148], [9.618, 5.918, 15.719], [0.028, 5.765, 21.636], [1.396, 9.268, 23.109], [2.69, 4.012, 22.736], [6.647, 2.267, 23.118], [6.69, 4.01, 21.155], [4.856, 2.406, 15.671], [1.771, 3.997, 19.044], [9.544, 5.778, 17.847], [6.69, 0.52, 21.155], [0.303, 2.178, 19.416], [6.689, 7.514, 21.154], [3.837, 9.264, 23.159], [2.69, 0.513, 22.734], [9.333, 2.548, 15.78], [5.277, 5.763, 21.638], [3.147, 3.99, 17.467], [2.691, 7.513, 22.737], [6.647, 9.268, 23.109], [5.739, 0.632, 17.374], [1.44, 4.016, 21.15], [8.078, 9.258, 19.256], [7.942, 7.514, 22.738], [9.091, 2.263, 23.159], [9.411, 0.514, 21.344], [8.319, 7.512, 17.553], [0.362, 4.052, 17.58], [3.838, 2.262, 23.162], [2.768, 9.259, 19.103], [0.243, 9.433, 19.436], [1.729, 0.47, 19.09], [6.647, 5.766, 23.111], [8.023, 2.297, 19.246], [8.096, 5.804, 19.347], [1.44, 7.514, 21.153], [0.027, 9.265, 21.634], [7.943, 0.514, 22.738], [4.337, 9.102, 17.486], [7.337, 1.314, 14.581], [1.171, 8.357, 12.693], [5.707, 3.998, 17.525], [4.789, 5.586, 15.428], [9.324, 8.971, 15.635], [0.88, 7.56, 15.275], [0.367, 7.574, 17.58], [7.293, 7.471, 15.5], [0.405, 3.986, 15.354], [5.818, 9.092, 15.17], [3.278, 9.44, 13.109], [1.914, 9.83, 15.174], [2.123, 5.292, 14.877], [9.371, 0.597, 14.836], [7.046, 3.452, 15.497], [9.551, 7.141, 12.049], [3.616, 2.797, 13.864]]}, "run_times": ["melt and quench of 2 cells with the learned potential PET-MAD, 64 runs (162 atoms): 2,109 to 5,651 s each on 4 vCPUs (AMD EPYC, Intel Xeon).", "r²SCAN relaxation, 128 runs (162 atoms): 99 to 1,797 s each on 16 vCPUs (AMD EPYC, Intel Xeon).", "HSE06 single point, 4 runs (162 atoms): 420 to 709 s each on 16 vCPUs (AMD EPYC)."]}